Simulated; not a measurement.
{"formula": "Lu6WO12", "space_group": "R-3", "property": "point defect", "of": {"defect": "F on O's site", "site": ["O", "18f", 0.0301, 0.2209, 0.3981]}, "method": {"name": "HSE06 supercell at one k-point, with the atoms held where r²SCAN left them after a search in PBEsol, and corrected for its size", "program": "VASP 6.6.1, with our DFT code for the band gap and the permittivities, and pydefect 0.10.1 for the correction"}, "notes": ["Charges from +1 to −1 were calculated, in a supercell of 76 atoms whose images lie 9.6 Å apart. There, at one mean-value k-point, away from Γ, VASP relaxed eleven defect structures with PBEsol, and then, with r²SCAN, the best at each charge that the defect held. A relaxation stops, often at its first step in the second functional, once it is predicted to gain under 4 meV more in the first or 8 meV in the second, and that gain is counted. One that runs out of steps may have up to 50 meV left. The size correction (after Kumagai and Oba) uses a static permittivity of 18 to 27 by axis. Of two sites it is on the one that is lowest at a charge of +1, by 0.20 eV in PBEsol. Its other charges were started only there, and on another site its levels may differ.", "Only the nearest neighbours are listed, so longer bonds may be left out.", "In such a compound of W, HSE06's gap may be too wide as well as too narrow, and the levels' depths err with it.", "The remaining notes are on the crystal's structure and ground state.", "In a wide-gap oxide of Ti, V, Nb, Ta, Mo or W, the gap in r²SCAN is typically 0 to 15% below the measured edge of absorption, by our tests.", "With spin–orbit coupling a gap in r²SCAN is usually too narrow, so it needn't be nearer the real one than the gap without."], "caution": "Some of these results are doubtful; see the notes after them.", "values": {"host_band_gap_eV": 4.32, "stable_charges": [1, 0], "transition_levels": [{"charges": "+1/0", "above_valence_band_eV": 3.37, "below_conduction_band_eV": 0.94}]}, "structure": {"cell": {"a": 9.601, "c": 9.118}, "sites": [["Lu", "18f", 0.0395, 0.2535, 0.6422], ["W", "3a", 0, 0, 0], ["O", "18f", 0.0301, 0.2209, 0.3981], ["O", "18f", 0.0338, 0.1836, 0.8852]], "relaxed_in": "r²SCAN", "starting_structure": "a calculated one from the Alexandria database"}, "ground_state": {"method": "r²SCAN", "program": "our DFT code", "energy_above_hull_meV_per_atom": 0, "magnetic_order": "none"}, "notes_on_the_results": {"notes": ["VASP then ran HSE06 on two of the defect's structures and on the perfect cell, with the atoms held. Those are the states that were stable in r²SCAN or might become so, and the hybrid hasn't tested any other charge. The valence-band top is the perfect cell's highest level, moved by r²SCAN's step from its k-point to the true top, and the gap of 4.3 eV is HSE06's by our DFT code. These values leave out spin–orbit coupling, which narrows the ground state's gap by 0.24 eV.", "As the Fermi level rises through the gap, the defect's charge goes from +1 to 0. (+1/0) lies 3.37 eV above the valence-band top and 0.94 eV below the conduction-band bottom. No negative state was found to be stable in the gap.", "Counting from the valence-band top, the study from r²SCAN's energies, in the same gap, has (+1/0) at 3.51 eV.", "At a charge of +1, it has 4 Lu at 2.21 to 2.46 Å and 3 O at 2.62 to 2.67 Å, where O had 4 Lu at 2.14 to 2.24 Å and 3 O at 2.70 to 2.72 Å. At a charge of 0, with one unpaired electron and 88% of the atoms' spin on one W, it has 4 Lu at 2.22 to 2.43 Å and 3 O at 2.62 to 2.66 Å, where O had 4 Lu at 2.14 to 2.24 Å and 3 O at 2.70 to 2.72 Å.", "At a charge of −1 the extra electrons spread widely from each of the search's usual starting structures that settled in PBEsol, whose conduction band lies too low. So four distorted starting structures were relaxed again at a k-point where that band lies 0.07 eV higher. None gave a settled structure with those electrons localised in the gap. A DX centre isn't ruled out."], "on_the_method": {"known_error": "Twenty donors' levels were 0.13 eV from measured ones on average, but the eight deeper than 0.1 eV were 0.3 off and the worst 1.2."}}, "run_times": {"this_property": ["Our DFT code, r²SCAN single point (19 atoms, 54 k-points): 7 s on 4 vCPUs (AMD EPYC 9R45).", "Our DFT code, HSE06 single point with band energies (19 atoms, 3×3×3 k-mesh, bands at 4 k-points): 88 s on 16 vCPUs (AMD EPYC).", "Our DFT code, r²SCAN single point with band energies (19 atoms, 100 k-points, bands at 4 k-points): 15 s on 4 vCPUs (AMD EPYC).", "Our DFT code, r²SCAN DFPT Γ-point phonons, permittivity and Born charges with their ground state (19 atoms, 54 k-points, further k-points of its own for the field's response): 4.3 min on 4 vCPUs (Intel Xeon Platinum 8488C).", "pydefect, finite-size charge corrections, 11 runs: 2 s each on 4 vCPUs, summing to 22 s.", "Its runs, timed or not, include those on the perfect crystal, and the semilocal search for the defect's structures."]}}